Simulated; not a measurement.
{"formula": "CdFeNpO6", "space_group": "P4_2nm", "property": "band gap", "method": {"name": "HSE06, without phonons or spin–orbit coupling, but for the values that name the coupling", "program": "dft", "known_error": "In our tests on 44 magnetic insulators of 3d metals, HSE06 missed the measured gap, mostly an edge of absorption, by 0.7 eV on average, and was usually too wide."}, "notes": ["Whether the gap is direct is judged in the zone of the magnetic cell, which is twice as large as the crystal's primitive cell and folds its bands.", "That is with the moments along c, and is only an estimate, since a magnet's band edges may be other states in the two methods.", "The remaining notes are on the crystal's structure and ground state.", "r²SCAN+U can choose the wrong magnetic order, or give one to a crystal that really has none."], "caution": "The crystal's structure or ground state is in some doubt; see the notes after the results.", "structure": {"cell": {"a": 4.876, "c": 9.646}, "sites": [["Cd", "2a", 0, 0, 0], ["Fe", "2a", 0, 0, 0.3321], ["Np", "2a", 0, 0, 0.6668], ["O", "4c", 0.1789, 0.1789, 0.4996], ["O", "4c", 0.2087, 0.2087, 0.8143], ["O", "4c", 0.2087, 0.2087, 0.182]], "relaxed_in": "r²SCAN+U (U = 2.5 eV on Fe)", "starting_structure": "a calculated one from the Alexandria database"}, "values": {"band_gap_eV": 2.41, "gap_type": "direct", "least_direct_gap_eV": 2.41, "band_gap_with_spin_orbit_eV": 2.18, "sizes_of_the_largest_moments_within_atomic_spheres_μB": {"Fe": 4.03, "O": 0.1}}, "ground_state": {"method": "r²SCAN+U", "program": "dft", "energy_above_hull_meV_per_atom": 91, "band_gap_eV": 0.89, "band_gap_with_spin_orbit_eV": 0.67, "magnetic_order": "antiferromagnetic"}, "notes_on_the_results": {"notes": ["The gap with spin–orbit coupling is HSE06's, less the 0.23 eV that the coupling takes from the gap in r²SCAN+U on this structure.", "The remaining notes are on the crystal's structure and ground state.", "The ground state's band edges weren't searched for again with spin–orbit coupling, so its gap with that may be too wide."]}, "run_times": {"this_property": ["HSE06 single point with band energies (36 atoms, 3×3×3 k-mesh, bands at 7 k-points, spin-polarised): 6.7 min on 32 vCPUs (AMD EPYC)."]}}